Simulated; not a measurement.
{"material": "amorphous SiO₂/largely crystalline HfO₂ with an oxide layer of 50% La and 50% Sc", "family": "dipole layers between amorphous silica and largely crystalline hafnia", "design": {"dopant": "La", "codopant": "Sc", "share": 50}, "added_cations_1e14_per_cm2": {"La": 3.63, "Sc": 3.63}, "method": "Learned potentials made this structure. NEP89 quenched the two films, and PET-MAD relaxed them, and then, with every mass set to 25 u, melted the middle of the stack at 5000 K, held it at 3200 K for 4.5 ps, cooled it to 1400 K in 9 ps and then to 100 K, and relaxed it. r²SCAN at 500 eV (PAW, Γ point, dipole correction) then relaxed it for up to 12 steps, towards 0.12 eV/Å. Atoms tagged 0 stayed where the potentials put them, and those tagged 2 moved as one body. The undoped stacks' and crystalline oxides' values were calculated beforehand in the DFT code, with the same PAW files. A threshold shift is the vacuum step of a blank, which is the same stack with a layer of HfO₂, less this stack's.", "check_against_measurements": "This method missed its check: for six elements, differences between mean shifts were 0.32 V off, where 0.25 was allowed and predicting no change gives 0.44. That supports a large change's direction, and not its size. The other quantities are unchecked. Measured with Sc alone, in other stacks: −0.05 V for a whole film of its oxide, with fixed charge taken out (Adachi et al., ECS Transactions 11(4), 157, 2007).", "limits": "There is no silicon channel, gate metal or fixed charge, and the layer was put at the interface by hand. The potentials have no explicit long-range electrostatics. PET-MAD's energies favour large dipoles more than r²SCAN's do, so it probably exaggerates differences between layers. The slab's free faces can set its gap. The melt's height is fixed by an assumed volume for each oxide, which the added thickness mostly repeats.", "note": "This is one small glass. Its step scatters from glass to glass by 0.6 to 1.2 V, depending on the layer, so only the mean of many is a prediction. A state's shares are as the DFT code divides it among the atoms, and another division would give other shares.", "zero_of_the_shifts": "The blank only adds HfO₂ to HfO₂, which should shift nothing, yet its vacuum step lies 0.26 ± 0.05 V from that of the stack with no layer, for an unknown cause. So the zero of these shifts is unsure by about that much, and those from the blank were mostly more negative than the measured ones.", "threshold_shift_of_all_cells_V": {"mean": -0.437, "standard_error": 0.065, "cells": 128, "mean_from_the_stack_with_no_layer": -0.172}, "r2SCAN": {"vacuum_step_hafnia_less_silica_eV": -1.258, "slab_gap_eV": 4.01, "highest_filled_state_shares": {"O": 0.95, "Si": 0.0, "Hf": 0.04, "La": 0.0, "Sc": 0.01}, "lowest_empty_state_shares": {"O": 0.39, "Si": 0.0, "Hf": 0.6, "La": 0.0, "Sc": 0.0}, "threshold_shift_V": 0.711, "largest_force_left_eV_per_angstrom": 0.095, "dopants": {"La": {"effective_coordination_number": 5.22, "oxygen_bond_angstrom": 2.444, "share_of_its_oxygens_on_Si": 0.5, "share_of_its_oxygens_on_Hf": 0.39}, "Sc": {"effective_coordination_number": 4.69, "oxygen_bond_angstrom": 2.056, "share_of_its_oxygens_on_Si": 0.7, "share_of_its_oxygens_on_Hf": 0.45}}, "Si_O_Si_bridges": 39, "oxygens_on_one_Si": 18, "O_O_bonds": 0}, "structure_from_the_learned_potentials": {"cell_angstrom": [10.5, 10.5, 29.0], "elements": "O O Si Si O O O O O Si O O O Si Si Si O O Si O Si O O Si O Si O Si O O O O O O O Si Si O Si O Si Si Si O O O Si Si O Si O O O O Si O O Si O O O O O O Si O O O O O Si O Hf O O O O Hf Hf Hf O O O O O Hf O Hf O Hf O O O O Hf Hf O O Hf O O O Hf Hf Hf O O O O Hf O O Hf O O Hf Hf O O O O O O O O Hf O Hf O O O O Hf O O O Hf Hf O Hf O O Hf O La La Sc O O O O Sc O O O O O O La La Sc Sc O O", "tags": "01011100010100111110101100111011011000000010000101000001101110110101001122121222111121212111222212121112122211222112112212211112111212212221121211111111111111111111", "positions_angstrom": [[4.548, 9.423, 6.161], [9.813, 3.657, 9.16], [1.286, 8.733, 8.77], [2.33, 2.153, 9.154], [3.659, 2.59, 14.919], [2.526, 1.192, 10.443], [8.358, 1.677, 8.332], [8.595, 7.397, 7.625], [8.01, 4.345, 7.437], [4.877, 5.654, 9.919], [7.079, 8.586, 5.672], [2.079, 3.669, 9.636], [4.397, 6.359, 8.548], [4.321, 5.8, 7.052], [5.028, 9.174, 12.099], [2.245, 1.863, 15.234], [6.367, 8.888, 11.214], [8.706, 3.939, 16.511], [7.697, 5.628, 10.707], [0.946, 1.65, 8.314], [9.33, 7.395, 9.042], [2.76, 8.645, 8.083], [6.286, 1.663, 9.716], [0.663, 6.049, 13.198], [8.089, 6.135, 5.446], [7.242, 4.876, 6.092], [4.554, 7.837, 12.986], [6.135, 3.014, 10.653], [1.788, 10.14, 12.655], [6.336, 0.711, 5.19], [3.853, 9.563, 11.086], [3.873, 6.174, 11.068], [6.229, 2.314, 7.229], [4.904, 7.495, 16.667], [10.223, 7.175, 13.926], [0.662, 1.818, 6.703], [0.393, 9.435, 6.096], [3.767, 2.085, 8.163], [6.037, 2.273, 5.631], [2.039, 2.406, 6.127], [8.977, 3.139, 7.9], [6.831, 1.205, 8.23], [2.366, 10.247, 11.177], [0.237, 0.528, 5.797], [6.647, 10.227, 7.608], [4.456, 2.57, 5.49], [3.451, 2.866, 6.746], [7.898, 8.436, 11.449], [1.895, 8.942, 5.654], [3.646, 6.499, 12.639], [9.952, 2.892, 6.618], [6.951, 3.549, 5.12], [3.434, 4.455, 7.028], [9.718, 8.455, 5.502], [8.378, 7.651, 6.038], [5.826, 2.502, 12.116], [5.05, 4.041, 9.963], [3.227, 8.516, 6.509], [8.507, 9.124, 12.759], [0.182, 5.419, 11.807], [8.756, 8.527, 10.064], [3.613, 6.975, 6.181], [4.051, 5.283, 13.593], [8.551, 3.772, 13.978], [6.135, 9.835, 6.111], [8.986, 5.983, 9.766], [0.512, 7.299, 8.947], [6.371, 3.439, 15.357], [0.296, 9.447, 7.709], [5.799, 5.492, 6.486], [7.713, 4.315, 15.25], [1.362, 9.391, 10.205], [1.53, 0.078, 22.35], [5.365, 8.832, 21.871], [10.339, 9.489, 16.841], [0.161, 0.082, 23.823], [1.605, 7.213, 20.268], [9.367, 1.828, 23.451], [1.529, 7.078, 22.349], [9.367, 8.826, 23.453], [2.45, 0.308, 15.64], [2.445, 8.464, 18.116], [4.335, 10.454, 19.58], [7.877, 6.773, 11.95], [5.41, 7.081, 23.829], [0.489, 8.961, 18.627], [8.222, 0.078, 23.879], [5.508, 5.557, 19.772], [2.642, 1.828, 22.067], [0.308, 5.644, 19.726], [1.424, 5.4, 18.073], [3.769, 4.502, 16.83], [0.162, 7.081, 23.824], [8.221, 3.579, 23.878], [4.114, 8.827, 23.454], [6.778, 7.078, 22.356], [6.617, 5.429, 18.016], [0.114, 5.334, 21.866], [3.333, 8.869, 19.943], [7.89, 1.828, 22.067], [4.124, 2.349, 18.385], [6.635, 2.034, 17.993], [6.782, 7.204, 16.855], [1.529, 3.578, 22.35], [8.055, 8.746, 19.859], [8.221, 7.077, 23.88], [5.41, 0.08, 23.828], [7.89, 5.329, 22.066], [4.445, 7.313, 19.34], [5.52, 1.538, 19.655], [7.892, 8.828, 22.067], [5.41, 3.58, 23.83], [4.114, 5.328, 23.456], [2.584, 6.604, 15.813], [3.73, 4.912, 19.251], [4.115, 1.827, 23.456], [7.908, 3.717, 18.444], [7.454, 5.924, 15.248], [0.115, 8.832, 21.867], [5.364, 5.333, 21.872], [6.914, 7.103, 20.31], [0.161, 3.58, 23.822], [2.969, 3.579, 23.878], [9.07, 4.832, 19.481], [9.184, 2.175, 18.608], [0.188, 1.546, 19.706], [6.455, 3.608, 20.127], [6.779, 0.077, 22.356], [6.93, 0.047, 20.239], [9.689, 7.531, 19.201], [1.199, 3.611, 20.112], [2.97, 0.078, 23.878], [2.425, 3.469, 18.285], [0.114, 1.833, 21.865], [2.643, 8.828, 22.063], [9.516, 10.216, 19.353], [9.366, 5.328, 23.452], [6.778, 3.579, 22.356], [5.363, 1.834, 21.872], [2.819, 4.795, 15.088], [1.495, 10.243, 20.151], [2.969, 7.078, 23.877], [3.22, 6.492, 17.719], [2.642, 5.328, 22.065], [4.379, 9.455, 15.354], [8.238, 0.312, 17.107], [0.547, 4.834, 9.967], [7.296, 8.737, 18.053], [7.481, 4.044, 10.864], [0.906, 4.795, 14.256], [7.427, 8.496, 15.414], [5.063, 2.518, 16.551], [5.332, 10.197, 13.295], [2.085, 6.841, 12.906], [1.466, 1.709, 18.333], [5.756, 0.702, 15.836], [1.593, 3.097, 16.21], [9.087, 1.168, 15.092], [6.845, 1.503, 13.785], [0.334, 9.966, 14.41], [10.16, 3.044, 14.994], [8.284, 7.407, 14.017], [6.373, 6.266, 10.057], [1.027, 1.826, 14.152]]}, "structure_after_r2SCAN": {"cell_angstrom": [10.5, 10.5, 29.0], "elements": "O O Si Si O O O O O Si O O O Si Si Si O O Si O Si O O Si O Si O Si O O O O O O O Si Si O Si O Si Si Si O O O Si Si O Si O O O O Si O O Si O O O O O O Si O O O O O Si O Hf O O O O Hf Hf Hf O O O O O Hf O Hf O Hf O O O O Hf Hf O O Hf O O O Hf Hf Hf O O O O Hf O O Hf O O Hf Hf O O O O O O O O Hf O Hf O O O O Hf O O O Hf Hf O Hf O O Hf O La La Sc O O O O Sc O O O O O O La La Sc Sc O O", "tags": "01011100010100111110101100111011011000000010000101000001101110110101001122121222111121212111222212121112122211222112112212211112111212212221121211111111111111111111", "positions_angstrom": [[4.548, 9.423, 6.161], [9.822, 3.64, 9.155], [1.286, 8.733, 8.77], [2.342, 2.134, 9.154], [3.976, 2.46, 14.911], [2.567, 1.16, 10.424], [8.358, 1.677, 8.332], [8.595, 7.397, 7.625], [8.01, 4.345, 7.437], [4.933, 5.643, 9.897], [7.079, 8.586, 5.672], [2.097, 3.645, 9.65], [4.397, 6.359, 8.548], [4.321, 5.8, 7.052], [5.119, 9.153, 12.08], [2.557, 1.745, 15.217], [6.448, 8.856, 11.189], [9.03, 3.831, 16.459], [7.735, 5.596, 10.68], [0.946, 1.65, 8.314], [9.348, 7.367, 9.032], [2.76, 8.645, 8.083], [6.288, 1.652, 9.712], [0.846, 5.97, 13.238], [8.089, 6.135, 5.446], [7.242, 4.876, 6.092], [4.679, 7.817, 12.982], [6.168, 2.994, 10.668], [1.947, 10.06, 12.634], [6.336, 0.711, 5.19], [3.962, 9.544, 11.042], [3.972, 6.183, 11.064], [6.229, 2.314, 7.229], [5.251, 7.367, 16.656], [10.407, 7.091, 13.972], [0.662, 1.818, 6.703], [0.393, 9.435, 6.096], [3.767, 2.085, 8.163], [6.037, 2.273, 5.631], [2.039, 2.406, 6.127], [8.977, 3.139, 7.9], [6.831, 1.205, 8.23], [2.466, 10.206, 11.146], [0.237, 0.528, 5.797], [6.647, 10.227, 7.608], [4.456, 2.57, 5.49], [3.451, 2.866, 6.746], [7.967, 8.395, 11.443], [1.895, 8.942, 5.654], [3.797, 6.462, 12.645], [9.952, 2.892, 6.618], [6.951, 3.549, 5.12], [3.434, 4.455, 7.028], [9.718, 8.455, 5.502], [8.378, 7.651, 6.038], [5.931, 2.46, 12.135], [5.085, 4.028, 9.978], [3.227, 8.516, 6.509], [8.61, 9.058, 12.744], [0.288, 5.384, 11.853], [8.807, 8.502, 10.054], [3.613, 6.975, 6.181], [4.259, 5.226, 13.55], [8.848, 3.654, 13.931], [6.135, 9.835, 6.111], [9.034, 5.95, 9.754], [0.512, 7.299, 8.947], [6.677, 3.338, 15.322], [0.296, 9.447, 7.709], [5.799, 5.492, 6.486], [8.023, 4.205, 15.206], [1.413, 9.369, 10.207], [1.993, -0.067, 22.328], [5.828, 8.687, 21.849], [10.693, 9.358, 16.822], [0.624, -0.064, 23.801], [2.072, 7.057, 20.248], [9.83, 1.682, 23.429], [1.992, 6.933, 22.327], [9.83, 8.681, 23.431], [2.735, 0.184, 15.619], [2.866, 8.34, 18.095], [4.78, 10.313, 19.573], [7.931, 6.727, 11.924], [5.873, 6.936, 23.807], [0.907, 8.847, 18.581], [8.684, -0.068, 23.857], [5.932, 5.428, 19.756], [3.105, 1.683, 22.045], [0.727, 5.525, 19.711], [1.82, 5.249, 18.067], [4.119, 4.348, 16.8], [0.625, 6.936, 23.802], [8.684, 3.433, 23.856], [4.577, 8.681, 23.432], [7.241, 6.933, 22.334], [7.012, 5.297, 17.992], [0.577, 5.188, 21.844], [3.759, 8.736, 19.92], [8.353, 1.683, 22.045], [4.516, 2.221, 18.415], [7.016, 1.919, 17.962], [7.121, 7.071, 16.837], [1.992, 3.433, 22.328], [8.489, 8.604, 19.84], [8.684, 6.932, 23.858], [5.873, -0.065, 23.806], [8.353, 5.184, 22.044], [4.885, 7.183, 19.327], [5.949, 1.404, 19.65], [8.355, 8.682, 22.045], [5.873, 3.435, 23.808], [4.577, 5.182, 23.434], [2.918, 6.458, 15.828], [4.158, 4.792, 19.214], [4.578, 1.682, 23.434], [8.322, 3.585, 18.417], [7.751, 5.811, 15.211], [0.578, 8.687, 21.845], [5.827, 5.188, 21.85], [7.37, 6.95, 20.293], [0.624, 3.434, 23.8], [3.432, 3.434, 23.856], [9.505, 4.695, 19.434], [9.589, 2.037, 18.576], [0.597, 1.404, 19.68], [6.905, 3.472, 20.112], [7.242, -0.068, 22.334], [7.378, -0.078, 20.208], [10.142, 7.404, 19.193], [1.638, 3.46, 20.1], [3.432, -0.068, 23.856], [2.811, 3.329, 18.282], [0.577, 1.688, 21.843], [3.106, 8.683, 22.041], [9.945, 10.081, 19.344], [9.829, 5.183, 23.43], [7.241, 3.433, 22.334], [5.826, 1.688, 21.85], [3.103, 4.665, 15.078], [1.94, 10.105, 20.135], [3.432, 6.932, 23.855], [3.615, 6.344, 17.715], [3.105, 5.183, 22.043], [4.672, 9.348, 15.378], [8.56, 0.177, 17.087], [0.566, 4.79, 10.002], [7.716, 8.566, 18.047], [7.519, 4.02, 10.85], [1.168, 4.713, 14.263], [7.686, 8.404, 15.406], [5.406, 2.423, 16.563], [5.464, 10.172, 13.27], [2.242, 6.787, 12.936], [1.868, 1.55, 18.308], [6.072, 0.6, 15.824], [1.909, 2.972, 16.205], [9.376, 1.051, 15.064], [7.054, 1.426, 13.741], [0.573, 9.88, 14.411], [10.458, 2.933, 14.956], [8.475, 7.33, 13.973], [6.44, 6.239, 9.982], [1.339, 1.738, 14.135]]}, "run_times": ["melt and quench of 2 cells with the learned potential PET-MAD, 64 runs (164 atoms): 2,180 to 5,998 s each on 4 vCPUs (AMD EPYC, Intel Xeon).", "r²SCAN relaxation, 128 runs (164 atoms): 141 to 934 s each on 16 vCPUs (AMD EPYC, Intel Xeon).", "HSE06 single point, 4 runs (164 atoms): 595 to 769 s each on 16 vCPUs (AMD EPYC, Intel Xeon)."]}